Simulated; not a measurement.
{"formula": "BaSr4Te5", "space_group": "I4/mmm", "property": "electric field gradients and quadrupole couplings", "method": {"name": "r²SCAN+rVV10", "program": "dft", "known_error": "In our tests on 74 crystals, 83 quadrupole couplings of various elements lay typically 10% from the measured ones, and within 25% four times in five, though small ones can be far off."}, "notes": ["The gradients are for atoms at rest. Vzz is the tensor's principal value of largest size. A coupling is the size of eQVzz/h, for the isotope's tabulated quadrupole moment Q (Stone, IAEA, INDC(NDS)-0833, 2021). A site's number counts its element's sites in the structure's order.", "Spin–orbit coupling is left out, which can move the gradients at and beside Te. In our tests it moved some heavy elements' by next to nothing, and Bi's in Bi₂Se₃ by over half.", "The remaining notes are on the crystal's structure and ground state.", "The gap in r²SCAN+rVV10 is typically 20 to 30% too narrow, by our tests.", "With spin–orbit coupling a gap in r²SCAN+rVV10 is usually too narrow, so it needn't be nearer the real one than the gap without."], "values": {"sites": {"Ba": {"Vzz_1e21_V_per_m2": 3.09, "asymmetry": 0.0, "Vzz_axis": "along c (towards a neighbouring Te)", "isotope": "137Ba", "quadrupole_coupling_size_MHz": 17.7, "highest_NQR_line_MHz": 8.83}, "Sr1": {"Vzz_1e21_V_per_m2": -1.15, "asymmetry": 0.0, "isotope": "87Sr", "quadrupole_coupling_size_MHz": 8.5, "highest_NQR_line_MHz": 1.42}, "Sr2": {"Vzz_1e21_V_per_m2": -0.027, "asymmetry": 0.0, "isotope": "87Sr", "quadrupole_coupling_size_MHz": 0.197, "highest_NQR_line_MHz": 0.033}, "Te1": {"Vzz_1e21_V_per_m2": 8.77, "asymmetry": 0.0}, "Te2": {"Vzz_1e21_V_per_m2": -3.57, "asymmetry": 0.0}, "Te3": {"Vzz_1e21_V_per_m2": -1.08, "asymmetry": 0.0}}}, "structure": {"cell": {"a": 4.773, "c": 33.679}, "sites": [["Ba", "2a", 0, 0, 0], ["Sr", "4e", 0, 0, 0.201], ["Sr", "4e", 0, 0, 0.3986], ["Te", "2b", 0, 0, 0.5], ["Te", "4e", 0, 0, 0.1026], ["Te", "4e", 0, 0, 0.2997]], "relaxed_in": "r²SCAN+rVV10", "starting_structure": "a calculated one from the Alexandria database"}, "ground_state": {"method": "r²SCAN+rVV10", "program": "dft", "energy_above_hull_meV_per_atom": 13, "magnetic_order": "none"}, "run_times": {"this_property": ["r²SCAN+rVV10 single point with electric field gradients (10 atoms, 128 k-points): 20 s on 4 vCPUs (AMD EPYC)."]}}